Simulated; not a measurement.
{"formula": "Mg2Ti3O8", "space_group": "P6_3mc", "property": "Seebeck coefficient against doping and temperature", "of": {"carriers": "holes"}, "method": {"name": "Boltzmann equation at a constant relaxation time, on HSE06's bands with spin–orbit coupling, as our own script fitted them to its levels and r²SCAN's", "program": "The DFT code and BoltzTraP2 26.3.1", "known_error": "In our only tests with gaps over 1 eV in r²SCAN, on three oxides and TiCoSb, whose gaps reach 2.2 eV, it fell short of all 14 measured coefficients, typically by a third. Our checks add no k-points between the lines that a note describes, so a value can occasionally be off by several times what they show, above all where many bands cross near an edge, as in a supercell."}, "notes": ["Each mass is that of one parabolic band with as many holes and the same conductivity or Seebeck coefficient.", "The values without an axis are for grains of all orientations side by side.", "While one sign of carrier conducts, the coefficient depends on how the relaxation time changes with energy, and not on its length. The second set of values has scattering in proportion to the density of states, which in doped crystals missed measurements by more, nearly always falling short, and sometimes had the wrong sign.", "Doping only moves the Fermi level in the static crystal's bands, which is crude at 10²¹ per cm³. Phonon drag and polarons are left out, and whether the crystal can be so doped or so heated isn't calculated.", "The remaining notes are on the crystal's structure and ground state.", "In a wide-gap oxide of Ti, V, Nb, Ta, Mo or W, the gap in r²SCAN is typically 0 to 15% below the measured edge of absorption, by our tests."], "caution": "Some of these results are doubtful; see the notes after them.", "values": {"net_doping_per_cm3": [1e+18, 1e+19, 1e+20, 1e+21], "seebeck_coefficient_microvolt_per_K": {"300 K": [808, 610, 412, 219], "600 K": [867, 669, 470, 272], "900 K": [893, 695, 496, 298]}, "seebeck_coefficient_with_scattering_by_density_of_states_microvolt_per_K": {"300 K": [762, 564, 366, 183], "600 K": [856, 658, 460, 265], "900 K": [900, 702, 504, 306]}, "seebeck_coefficient_by_axis_microvolt_per_K": {"a": {"300 K": [816, 618, 420, 228], "600 K": [876, 678, 480, 281], "900 K": [902, 703, 505, 306]}, "c": {"300 K": [791, 593, 395, 200], "600 K": [844, 646, 447, 248], "900 K": [869, 671, 472, 273]}}, "conductivity_over_relaxation_time_1e18_per_ohm_m_s": {"300 K": [0.0057, 0.057, 0.56, 5.2], "600 K": [0.0041, 0.041, 0.4, 3.9], "900 K": [0.0033, 0.033, 0.33, 3.2]}, "conductivity_over_relaxation_time_by_axis_1e18_per_ohm_m_s": {"a": {"300 K": [0.0057, 0.057, 0.56, 5.3], "600 K": [0.0044, 0.044, 0.44, 4.3], "900 K": [0.0037, 0.037, 0.37, 3.6]}, "c": {"300 K": [0.0057, 0.057, 0.56, 5.1], "600 K": [0.0034, 0.034, 0.34, 3.2], "900 K": [0.0025, 0.025, 0.25, 2.4]}}, "fermi_level_below_the_valence_band_top_eV": {"300 K": [-0.19, -0.13, -0.07, 0.0], "600 K": [-0.43, -0.31, -0.19, -0.06], "900 K": [-0.68, -0.5, -0.32, -0.14]}, "conductivity_mass_in_electron_masses": {"300 K": [5.0, 5.0, 5.0, 5.4], "600 K": [6.9, 6.9, 7.0, 7.2], "900 K": [8.5, 8.5, 8.6, 8.8]}, "seebeck_mass_in_electron_masses": {"300 K": [11, 11, 11, 11], "600 K": [9.0, 9.0, 9.0, 8.8], "900 K": [7.4, 7.4, 7.3, 7.2]}, "highest_power_factor_over_relaxation_time_1e10_W_per_m_K2_s": {"300 K": 25, "600 K": 29, "900 K": 28}, "doping_at_that_power_factor_per_cm3": {"300 K": 1e+21, "600 K": 1e+21, "900 K": 1e+21}, "seebeck_coefficient_at_that_power_factor_microvolt_per_K": {"300 K": 219, "600 K": 272, "900 K": 298}, "gap_of_these_bands_eV": 4.39}, "structure": {"cell": {"a": 5.915, "c": 9.341}, "sites": [["Mg", "2b", "1/3", "2/3", 0], ["Mg", "2b", "1/3", "2/3", 0.3931], ["Ti", "6c", 0.1628, 0.8372, 0.6726], ["O", "2a", 0, 0, 0.0649], ["O", "2b", "1/3", "2/3", 0.7856], ["O", "6c", 0.1634, 0.8366, 0.2713], ["O", "6c", 0.4811, 0.5189, 0.5503]], "relaxed_in": "r²SCAN", "starting_structure": "a calculated one from the Materials Project"}, "ground_state": {"method": "r²SCAN", "program": "dft", "energy_above_hull_meV_per_atom": 48, "magnetic_order": "none"}, "notes_on_the_results": {"notes": ["The bands are r²SCAN's, corrected by a fit to HSE06's own levels at 36 k-points. Near the edges the fit misses a point that is left out of it by about 3 meV, on average.", "The bands have a gap of 4.39 eV, against a gap of 3.17 eV in r²SCAN with spin–orbit coupling.", "Within 0.3 eV of their top, the valence bands have maxima at a point near k = (0.19, 0.18, 0) (one valley), at L (3 valleys, 0.04 eV lower), at Γ (one valley, in one spin–orbit branch, 0.10 eV lower), at L (3 valleys, 0.12 eV lower) and further off at other points. Here k is in the reciprocal axes of the conventional cell. Valleys with a barrier of under 15 meV between them count as one. Where the coupling parts the spins, a valley that is named for a point may lie beside it. Where two bands cross, the interpolation can make the crossing look like a valley.", "The sums count the calculated bands' states within 1.2 eV of the band edges, with BoltzTraP2's limit on the Fermi function's argument (fd._FD_XMAX) set to 60. For the second set, our script finds the mean squared velocity at each energy in bins of 0.005 meV, on up to eight randomly shifted k-meshes.", "BoltzTraP2 interpolated the bands from 207 k-points that symmetry leaves distinct, and misses further points near the edges by about 2 meV. The crystal's lattice planes lie up to 9.3 Å apart, so each k-point near a band edge was put on a line of 16 across the zone, at right angles to those planes. As a check, the sums were repeated with lines of half as many, and with a Fourier series that is smoother from one line to the next, each time with other random shifts. That changes the given tables of Seebeck coefficients and conductivities by 3% or less, with a coefficient's size taken as at least 86 μV/K and at most 500.", "The highest power factor is sought among the dopings of 10¹⁷ to 10²¹ per cm³ that give the coefficient the carriers' own sign, and leave the Fermi level within 0.5 eV of the gap. At 300, 600 and 900 K it is still rising at one of those limits.", "The remaining notes are on the crystal's structure and ground state.", "Learned potentials relaxed some other structures of this formula and put them higher, and DFT didn't calculate them, so one may still be lower."]}, "run_times": {"this_property": ["r²SCAN+SOC single point with band energies, 5 runs (26 atoms, 48 k-points): from 17 s (bands at 6 k-points) to 49 s (bands at 49 k-points) on 16 vCPUs (AMD EPYC), summing to 2.7 min.", "Gaussian-process model of a hybrid's correction to the bands, 3 runs: 1 to 2 s each on 4 vCPUs (AMD EPYC), summing to 5 s.", "HSE06+SOC single point with band energies, 5 runs (26 atoms, 18 k-points, bands at 6 k-points, light settings): 2.0 to 3.1 min each on 32 vCPUs (AMD EPYC), summing to 13 min.", "r²SCAN+SOC single point with band energies, 2 runs (26 atoms, 48 k-points, bands at 63 k-points): 2.3 to 2.4 min each on 16 vCPUs (Intel Xeon).", "BoltzTraP2, band interpolation and Boltzmann transport, 3 runs (26 atoms, 54 bands): from 55 s to 57 s (both of those: 207 irreducible k-points) on 4 vCPUs (Intel Xeon), summing to 2.8 min.", "BoltzTraP2, band interpolation and search for valleys (26 atoms, 54 bands, 87 irreducible k-points): 3 s on 4 vCPUs (Intel Xeon).", "Together these used 9.0 vCPU-hours."]}}